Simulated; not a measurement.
{"formula": "Zr", "space_group": "P6_3/mmc", "property": "sound speeds, the Debye temperature, and rough estimates of the thermal conductivity", "method": {"name": "Christoffel's equation for sound, starting from the crystal as relaxed in PBE+D3", "program": "dft", "run_in": "PBE+D3", "by_quantity": ["Debye temperature, longitudinal speed of sound, transverse speed of sound: PBE+D3, from the elastic constants"], "in_general": "The elastic constants, from strained cells in the ground state's own method, give the speeds and the Debye temperature. Cahill's model gives the conductivity of a glass, and Slack's formula a rough one for the crystal, with no scattering calculated and the anharmonicity guessed from Poisson's ratio. In our test on 51 measured crystals, with r²SCAN's elastic constants, Slack's was typically off by a factor of 2.6, either way. The ground state's own program gives the stresses. Our own scripts fit the elastic constants to them, and apply the published formulas."}, "values": {"longitudinal_sound_speed_of_a_polycrystal_in_km/s": 4.64, "shear_sound_speed_of_a_polycrystal_in_km/s": 2.26, "Debye_mean_of_the_sound_speeds_in_km/s": 2.53, "highest_sound_speed_in_any_direction_in_km/s": 5.09, "lowest_sound_speed_in_any_direction_in_km/s": 1.87, "acoustic_impedance_of_a_polycrystal_in_MRayl": 31.3, "Debye_temperature_from_the_elastic_constants_in_K": 267, "least_lattice_thermal_conductivity_at_300_K_by_Cahill's_model_in_W/(m_K)": 0.6, "lattice_thermal_conductivity_at_300_K_by_Slack's_formula_in_W/(m_K)": null}, "structure": {"cell": {"a": 3.184, "c": 5.114}, "sites": [["Zr", "2c", "1/3", "2/3", 0.25]], "relaxed_in": "PBE+D3", "starting_structure": "a measured one from the Crystallography Open Database"}, "notes_on_the_results": {"notes": ["Sound, from the elastic constants by the DFT code's PBE+D3: in a polycrystal 4.64 km/s lengthwise and 2.26 in shear, from a bulk modulus of 99.0 GPa, a shear modulus of 34.6 GPa and a density of 6.75 g/cm³. Its acoustic impedance is 31.3 MRayl.", "The three waves' speeds in km/s are 4.76, 2.53 and 1.87 along a; 5.09, 1.87 and 1.87 along c. Over all directions they range from 1.87 to 5.09.", "Debye temperature: 267 K, from a mean speed of 2.53 km/s, which is over the single crystal's directions and weights the slowest waves most.", "Cahill's model gives 0.60 W/(m K) at 300 K for the conductivity that its lattice would have as a glass, which is roughly the least that it could have.", "In PBE+D3 it is a metal, whose electrons carry and scatter heat, so Slack's estimate is left out."]}, "run_times": {"this_calculation": ["PBE+D3 relaxation in a fixed cell for the elastic constants, 2 runs (2 atoms, 10,816 k-points, 1 step): 3 to 6 s each on 4 vCPUs.", "PBE+D3 relaxation in a fixed cell for the elastic constants, 2 runs (2 atoms, 10,816 k-points): 12 s (3 steps) and 42 s (4 steps) on 16 vCPUs.", "Together these used 15 vCPU-minutes."]}}